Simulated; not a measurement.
{"formula": "CdZn4S5", "space_group": "P3m1", "property": "surface energy and band edges", "of": {"face": "(1 0 -1 1)", "terminations": ["half a plane of S, with Zn at 0.40 Å, S at 0.64 Å and Zn at 1.05 Å beneath it as cut", "S, with Zn at 0.24 Å, half a plane of S at 0.70 Å and CdZn at 0.97 Å beneath it as cut"]}, "method": {"name": "r²SCAN on a slab", "program": "dft"}, "notes": ["The cut isn't flat, but goes round some atoms.", "The cut breaks 6.4 Zn–S (2.35 to 2.36 Å) and 2.4 Cd–S (2.48 to 2.53 Å) bonds per nm², for the two new faces together.", "The slab's two sides differ, so its energy and stress are their means, and any pair of numbers is in the order of the terminations.", "The slab is bare and stoichiometric. A learned potential (PET-OMat) chose its cut.", "The remaining notes are on the crystal's structure and ground state.", "The gap in r²SCAN is typically 20 to 30% too narrow, by our tests."], "caution": "Some of these results are doubtful; see the notes after them.", "structure": {"cell": {"a": 3.864, "c": 31.972}, "sites": [["Cd", "1a", 0, 0, 0], ["Cd", "1a", 0, 0, 0.2094], ["Zn", "1a", 0, 0, 0.4092], ["Zn", "1a", 0, 0, 0.6029], ["Zn", "1a", 0, 0, 0.7966], ["Zn", "1b", "1/3", "2/3", 0.1027], ["Zn", "1b", "1/3", "2/3", 0.3123], ["Zn", "1b", "1/3", "2/3", 0.506], ["Zn", "1b", "1/3", "2/3", 0.6998], ["Zn", "1b", "1/3", "2/3", 0.8932], ["S", "1a", 0, 0, 0.0791], ["S", "1a", 0, 0, 0.2885], ["S", "1a", 0, 0, 0.4822], ["S", "1a", 0, 0, 0.676], ["S", "1a", 0, 0, 0.8697], ["S", "1b", "1/3", "2/3", 0.1754], ["S", "1b", "1/3", "2/3", 0.3854], ["S", "1b", "1/3", "2/3", 0.5791], ["S", "1b", "1/3", "2/3", 0.7728], ["S", "1b", "1/3", "2/3", 0.9659]], "relaxed_in": "r²SCAN", "starting_structure": "a calculated one from the Materials Project", "slab": {"atoms": 120, "thickness_A": 20.0, "surface_cell": {"a": 3.86, "b": 32.2, "gamma": 86.6}}}, "values": {"mean_surface_energy_J_per_m2": null, "ionisation_energy_eV": null, "electron_affinity_eV": null}, "ground_state": {"method": "r²SCAN", "program": "dft", "energy_above_hull_meV_per_atom": 23, "magnetic_order": "none"}, "notes_on_the_results": {"notes": ["As cut, the slab has an electric field inside, from a polar cut or from charge that passes between its sides, and it wasn't relaxed. Another termination of this face needn't have one. Such a field tilts a slab's levels, and makes its energy depend on its thickness. So its figures are unreliable, and none is given as a value."], "on_the_method": {"known_error": "None applies, since it gives no value."}}, "run_times": {"this_property": ["The learned potential PET-OMat, first guess at the structure, which DFT may not use (20 atoms): 10 s on 4 vCPUs (Intel Xeon).", "The learned potential PET-OMat, screening and relaxations of candidate slabs, 4 runs (at most 128 atoms): from 66 s (1 face) to 3.1 min (15 faces) on 16 vCPUs, summing to 9.2 min.", "r²SCAN relaxation in a fixed cell (120 atoms, 3 k-points, cell with vacuum, 4 steps): 98 s on 16 vCPUs (AMD EPYC).", "r²SCAN single point (120 atoms, 3 k-points, cell with vacuum): 5 s on one H100 GPU.", "r²SCAN single point, 2 runs (20 atoms): 28 s (48 k-points) and 36 s (39 k-points) on 4 vCPUs.", "r²SCAN single point (20 atoms, 560 k-points): 68 s on 16 vCPUs (AMD EPYC).", "r²SCAN relaxation in a fixed cell, 6 runs (cell with vacuum): from 76 s (80 atoms, 5 k-points, 5 steps) to 11 min (120 atoms, 20 k-points, 5 steps) on 16 vCPUs (AMD EPYC), summing to 21 min.", "r²SCAN single point, 14 runs: from 30 s (80 atoms, 4 k-points, cell with vacuum) to 11 min (120 atoms, 28 k-points, cell with vacuum) on 16 vCPUs (AMD EPYC), summing to 43 min.", "r²SCAN single point, 2 runs (20 atoms, 48 k-points): 34 s each on 4 vCPUs (AMD EPYC).", "r²SCAN single point with band energies, 3 runs (cell with vacuum): from 4.5 min (120 atoms, 6 k-points, bands at 15 k-points) to 21 min (120 atoms, 28 k-points, bands at 14 k-points) on 16 vCPUs (AMD EPYC), summing to 32 min.", "r²SCAN single point with band energies, 2 runs (20 atoms, bands at 1 k-point): 13 s (36 k-points) and 13 s (27 k-points) on 4 vCPUs (AMD EPYC).", "HSE06 single point (20 atoms, 36 k-points): 25 s on 16 vCPUs (AMD EPYC).", "HSE06 single point, 3 runs (cell with vacuum): from 5.1 min (120 atoms, 2 k-points) to 13 min (80 atoms, 6 k-points) on 16 vCPUs (AMD EPYC), summing to 24 min.", "Together these used 35 vCPU-hours and 5 s of an H100.", "These runs were for 4 cuts of its faces together."]}}